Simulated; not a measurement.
{"formula": "La6Mg2CoRu", "space_group": "Fm-3m", "property": "plasma frequency and Fermi velocity", "method": {"name": "r²SCAN", "program": "The DFT code and BoltzTraP2 26.3.1", "known_error": "In our tests on 28 metals, its plasma frequencies missed the measured ones by 13% in the median and were mostly too high, most of all in the magnets Fe and FeSn, at 1.7 and 2.6 times the measured."}, "notes": ["BoltzTraP2 interpolated the bands from 16896 irreducible k-points. The sums over the Fermi surface are at 300 K, without spin–orbit coupling. The plasma frequency is Drude's, unscreened. All electrons are taken to have one mean free path λ, which isn't calculated. Correlations that make electrons heavier are left out.", "The remaining notes are on the crystal's structure and ground state.", "r²SCAN puts the magnetic metals Cr, Fe and Co too low in energy beside many of their compounds, so one that has been made can seem unstable, most of all where that element is among its competing phases."], "values": {"plasma_frequency_eV": 3.56, "rms_fermi_velocity_1e5_m_per_s": 3.75, "resistivity_times_mean_free_path_1e-16_ohm_m2": 15.7}, "structure": {"cell": {"a": 10.907}, "sites": [["La", "24e", 0.247, 0, 0], ["Mg", "8c", 0.25, 0.25, 0.25], ["Co", "4a", 0, 0, 0], ["Ru", "4b", 0.5, 0.5, 0.5]], "relaxed_in": "r²SCAN", "starting_structure": "a calculated one from the Alexandria database"}, "ground_state": {"method": "r²SCAN", "program": "dft", "energy_above_hull_meV_per_atom": 64, "magnetic_order": "none"}, "notes_on_the_results": {"notes": ["On their own k-mesh, these sums have 1.12 states per eV and atom at the Fermi level.", "The remaining notes are on the crystal's structure and ground state.", "The crystal's relaxation began in space group I4/mmm with 10 atoms in the primitive cell, and ended within 0.03 Å of the higher symmetry of space group Fm-3m."]}, "run_times": {"this_property": ["r²SCAN single point with band energies (10 atoms, 5×5×5 k-mesh, bands at 30 k-points): 25 s on 4 vCPUs (AMD EPYC).", "r²SCAN single point with band energies, 30 runs (10 atoms, 5×5×5 k-mesh): from 11 s (bands at 75 k-points) to 93 s (bands at 1,536 k-points) on 16 vCPUs (AMD EPYC), summing to 29 min.", "BoltzTraP2, band interpolation and Boltzmann transport, 6 runs (10 atoms, 8 bands): from 5 s (30 irreducible k-points) to 1.7 min (2,844 irreducible k-points) on 4 vCPUs (AMD EPYC), summing to 2.3 min.", "BoltzTraP2, band interpolation and Boltzmann transport, 2 runs (10 atoms, 8 bands): 4.5 min (8,125 irreducible k-points) and 47 min (16,896 irreducible k-points) on 32 vCPUs.", "Together these used 35 vCPU-hours."]}}